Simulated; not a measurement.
{"formula": "SbSBr", "space_group": "Pnma", "property": "Seebeck coefficient against doping and temperature", "of": {"carriers": "electrons"}, "method": {"name": "Boltzmann equation at a constant relaxation time, on HSE06's bands with spin–orbit coupling, as our own script fitted them to its levels and r²SCAN's", "program": "The DFT code and BoltzTraP2 26.3.1", "known_error": "In our only tests with gaps over 1 eV in r²SCAN, on three oxides and TiCoSb, whose gaps reach 2.2 eV, it fell short of all 14 measured coefficients, typically by a third. Our checks add no k-points between the lines that a note describes, so a value can occasionally be off by several times what they show, above all where many bands cross near an edge, as in a supercell."}, "notes": ["Each mass is that of one parabolic band with as many electrons and the same conductivity or Seebeck coefficient.", "The values without an axis are for grains of all orientations side by side.", "While one sign of carrier conducts, the coefficient depends on how the relaxation time changes with energy, and not on its length. The second set of values has scattering in proportion to the density of states, which in doped crystals missed measurements by more, nearly always falling short, and sometimes had the wrong sign.", "The highest power factor is sought among the dopings of 10¹⁷ to 10²¹ per cm³ that give the coefficient the carriers' own sign, and leave the Fermi level within 0.5 eV of the gap.", "Doping only moves the Fermi level in the static crystal's bands, which is crude at 10²¹ per cm³. Phonon drag and polarons are left out, and whether the crystal can be so doped or so heated isn't calculated.", "The remaining notes are on the crystal's structure and ground state.", "The gap in r²SCAN+rVV10 is typically 20 to 30% too narrow, by our tests."], "structure": {"cell": {"a": 8.332, "b": 3.948, "c": 9.774}, "sites": [["Sb", "4c", 0.1199, 0.25, 0.1331], ["S", "4c", 0.339, 0.25, 0.4531], ["Br", "4c", 0.0129, 0.25, 0.6762]], "relaxed_in": "r²SCAN+rVV10", "starting_structure": "a measured one from the Crystallography Open Database"}, "values": {"net_doping_per_cm3": [1e+18, 1e+19, 1e+20, 1e+21], "seebeck_coefficient_microvolt_per_K": {"300 K": [-558, -361, -171, -24], "600 K": [-626, -428, -232, -53], "900 K": [-662, -464, -266, -81]}, "seebeck_coefficient_with_scattering_by_density_of_states_microvolt_per_K": {"300 K": [-516, null, -148, -12], "600 K": [-606, -408, -215, -26], "900 K": [-641, -443, -246, -46]}, "seebeck_coefficient_by_axis_microvolt_per_K": {"a": {"300 K": [null, null, null, -27], "600 K": [null, null, null, -81], "900 K": [null, null, null, -126]}, "b": {"300 K": [-564, -367, -177, -24], "600 K": [-631, -432, -235, -51], "900 K": [-664, -465, -267, -75]}, "c": {"300 K": [-547, -350, -161, -20], "600 K": [-616, -417, -221, -51], "900 K": [-654, -456, -258, -80]}}, "conductivity_over_relaxation_time_1e18_per_ohm_m_s": {"300 K": [0.052, 0.52, 4.9, 36], "600 K": [0.046, 0.45, 4.4, 34], "900 K": [0.041, 0.41, 4.0, 31]}, "conductivity_over_relaxation_time_by_axis_1e18_per_ohm_m_s": {"a": {"300 K": [null, null, null, 7.5], "600 K": [null, null, null, 7.8], "900 K": [null, null, null, 8.2]}, "b": {"300 K": [0.1, 1.0, 10, 78], "600 K": [0.094, 0.94, 9.2, 73], "900 K": [0.085, 0.85, 8.3, 66]}, "c": {"300 K": [0.04, 0.4, 3.7, 22], "600 K": [0.032, 0.32, 3.1, 21], "900 K": [0.028, 0.28, 2.7, 19]}}, "fermi_level_above_the_conduction_band_bottom_eV": {"300 K": [-0.1, -0.04, 0.03, 0.23], "600 K": [-0.26, -0.14, -0.01, 0.22], "900 K": [-0.44, -0.26, -0.07, 0.21]}, "conductivity_mass_in_electron_masses": {"300 K": [0.54, 0.54, 0.57, 0.79], "600 K": [0.62, 0.62, 0.64, 0.83], "900 K": [0.69, 0.69, 0.71, 0.91]}, "seebeck_mass_in_electron_masses": {"300 K": [1.6, 1.6, 1.6, 0.79], "600 K": [1.4, 1.4, 1.4, 0.9], "900 K": [1.2, 1.2, 1.2, 0.94]}, "highest_power_factor_over_relaxation_time_1e10_W_per_m_K2_s": {"300 K": 15, "600 K": 26, "900 K": 34}, "doping_at_that_power_factor_per_cm3": {"300 K": 1e+20, "600 K": 2e+20, "900 K": 3e+20}, "seebeck_coefficient_at_that_power_factor_microvolt_per_K": {"300 K": -162, "600 K": -177, "900 K": -179}, "gap_of_these_bands_eV": 2.3}, "ground_state": {"method": "r²SCAN+rVV10", "program": "dft", "energy_above_hull_meV_per_atom": 0, "magnetic_order": "none"}, "notes_on_the_results": {"notes": ["The bands are r²SCAN's, corrected by a fit to HSE06's own levels at 40 k-points. Near the edges the fit misses a point that is left out of it by about 3 meV, on average.", "The bands have a gap of 2.30 eV, against a gap of 1.90 eV in r²SCAN with spin–orbit coupling.", "Within 0.3 eV of their bottom, the conduction bands have minima at a point near k = (0.25, 0, 0.36) (4 valleys) and at a point near k = (0.37, 0.22, 0) (4 valleys, 0.30 eV higher). Here k is in the reciprocal axes of the conventional cell. Valleys with a barrier of under 15 meV between them count as one. Where two bands cross, the interpolation can make the crossing look like a valley.", "The sums count the calculated bands' states within 1.2 eV of the band edges, with BoltzTraP2's limit on the Fermi function's argument (fd._FD_XMAX) set to 60. For the second set, our script finds the mean squared velocity at each energy in bins of 0.005 meV, on up to eight randomly shifted k-meshes.", "BoltzTraP2 interpolated the bands from 765 k-points that symmetry leaves distinct, and misses further points near the edges by about 1 meV. The crystal's lattice planes lie up to 9.8 Å apart, so each k-point near a band edge was put on a line of 12 across the zone, at right angles to those planes. As a check, the sums were repeated with lines of half as many, and with a Fourier series that is smoother from one line to the next, each time with other random shifts. That changes the given tables of Seebeck coefficients and conductivities by 5% or less, with a coefficient's size taken as at least 86 μV/K and at most 500. Any that it changes by over 5%, or doesn't give, is null, as is an axis's coefficient wherever its conductivity is. So is any mass or power factor that rests on one, or itself changes by over 10%, or whose best doping isn't settled."]}, "run_times": {"this_property": ["r²SCAN single point, 2 runs (12 atoms): 10 s (36 k-points) and 26 s (126 k-points) on 4 vCPUs (Intel Xeon).", "r²SCAN single point with band energies (12 atoms, 36 k-points, bands at 69 k-points): 9 s on 16 vCPUs (Intel Xeon).", "r²SCAN single point with band energies, 2 runs (12 atoms, 36 k-points): 14 s (bands at 7 k-points) and 26 s (bands at 33 k-points) on 4 vCPUs (Intel Xeon).", "r²SCAN+SOC single point with band energies, 8 runs (12 atoms, 36 k-points): from 7 s (bands at 4 k-points) to 38 s (bands at 82 k-points) on 16 vCPUs, summing to 3.0 min.", "Gaussian-process model of a hybrid's correction to the bands, 3 runs: 2 to 3 s each on 4 vCPUs (AMD EPYC), summing to 7 s.", "HSE06+SOC single point with band energies, 2 runs (12 atoms, 12 k-points, light settings): 2.0 min (bands at 14 k-points) and 3.7 min (bands at 18 k-points) on 16 vCPUs.", "r²SCAN+SOC single point with band energies, 4 runs (12 atoms, 36 k-points, bands at 112 k-points): 41 s to 1.9 min each on 16 vCPUs (Intel Xeon), summing to 5.8 min.", "BoltzTraP2, band interpolation and Boltzmann transport, 3 runs (12 atoms, 12 bands): from 17 s to 30 s (both of those: 765 irreducible k-points) on 4 vCPUs (AMD EPYC), summing to 74 s.", "BoltzTraP2, band interpolation and search for valleys (12 atoms, 12 bands, 323 irreducible k-points): 10 s on 4 vCPUs (AMD EPYC).", "Together these used 4.1 vCPU-hours."]}}